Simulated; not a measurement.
{"step": "PF* → F* + P*", "face": "NiSi(010)", "about": "Part of a network of reactions for the thermal atomic layer deposition of NiSi on itself. The slab was cut from the crystal at rev-vdW-DF2's lattice (a = 5.156, b = 3.364, c = 5.600 Å), and is 6.7 Å thick, with its lowest 40% of atoms held and Ni and Si outermost. In rev-vdW-DF2 its surface energy is 16% above that of the lowest face that was tried, (111), at chemical potentials midway between those of the film's equilibria with its two neighbouring solids. In rev-vdW-DF2's tests of this slab with Cl, CO and an adatom, a finer k-mesh than the energies' moved an energy of adsorption by up to 0.01 eV (0.9%), a wider cell (where the site was the same) by 0.05 eV (3.9%), and more held layers by 0.03 eV (2.3%), where the percentages are of those energies' mean size. Large adsorbates in the wide cell also shift the top atoms sideways, by up to 0.5 Å, which those tests don't cover. ", "method": "Plane-wave PAW DFT in our DFT code. rev-vdW-DF2 made the structures and vibrations, from starts that learned potentials proposed, and r²SCAN+rVV10, optB88-vdW and RPBE are single points on those structures. optB88-vdW is close kin to rev-vdW-DF2, so their agreement shows little, and RPBE has no dispersion, so it binds large fragments too weakly. A star marks what is adsorbed. Each fragment is alone in its cell on a clean face, where a film that grows is crowded and rough. Energies are electronic, with no zero-point energy unless they say so. The slab is Ni40Si40, with its lowest 32 atoms held, in a cell of 1.16 nm² by 22.5 Å, with a dipole correction. Its k-mesh is 2×2 shifted for structures and 3×3 shifted for energies, which are extrapolated from a Gaussian smearing of 0.2 eV. Each energy had a search for lower electronic states. rev-vdW-DF2's also tested for a magnet, and the other methods have spin only where it found one. Wavenumbers are with the slab held still, so by the reduced mass the stretch of a bond to one of its atoms is too low, by up to about half where that atom is much the lighter. Reactants and products are each at their lowest found, and apart, from runs that aren't among those timed here. Atoms count as bonded within 1.22 times the sum of their covalent radii plus 0.1 Å, and hollows of different stacking aren't told apart.", "search": "The learned potential PET-MAD began 18 scans and 40 guesses with the bonds half made, and refined the lowest, which it also tried at 24 other places. Another learned potential climbed from 32 copies of the lowest tops. DFT tried 2 of the lowest paths, and a lower one may exist. Moves between sites and conformers are taken to be faster than the step. One calculator jumped between all these structures, which is the likely cause of any warning on its trajectory's energy.", "known_errors": ["Against 15 barriers of small molecules on Ru, Rh, Ir and NiAl, derived from measurements (three are those of functionals that match molecular beams, one of them RPBE), the mean absolute error was 0.41 eV (46% of the mean size) in rev-vdW-DF2, 0.50 (55%) in r²SCAN+rVV10, 0.35 (39%) in optB88-vdW and 0.16 (18%) in RPBE. On average rev-vdW-DF2 put the 7 from the gas 0.56 eV (77%) too low, the 5 splittings on the surface 0.29 eV (31%) too low and the 3 recombinations 0.28 eV (22%) too high. In rev-vdW-DF2, 29 differences between them of over 0.2 eV (0.87 on average) were 58% off, and 86% had the right sign. So rev-vdW-DF2 missed our pass mark (0.2 eV and 25%, with differences under 50% off and 85% right in sign). RPBE met it. Trends between faces are barely tested. No measured case had a halogen, a precursor or a large ligand, or was on Mo or a silicide.", "A random 162 steps were searched again on PET-MAD alone, about three times as hard and from another seed. In rev-vdW-DF2 its top was over 0.1 eV lower (about 14% of a typical barrier) in 24, and that much higher in 11. Only 10 of the lower ones were converged saddles that lead to the products, and those were at most 0.5 eV lower.", "As a test of the program alone, VASP made r²SCAN+rVV10 single points on the same structures for 1099 steps of smaller fragments without spin. Its barriers differed from our DFT code's by a mean 0.004 eV (0.6% of their mean size), and by at most 0.03."], "outcome": "The top is a saddle that was converged on DFT's forces, with a negative curvature along its mode. DFT relaxations from its two sides gave the structures before and after it. Those could stop at 0.05 eV/Å, so either may be a shelf and no true minimum.", "reaction_energy_eV": {"rev-vdW-DF2": -1.35, "r²SCAN+rVV10": -1.51, "optB88-vdW": -1.4, "RPBE": -1.26, "range": "0.25 eV, 18% of their mean size (0.16 eV without RPBE)", "signs": "agree"}, "in_rev-vdW-DF2": {"apart": {"PF*": "P to 1 Ni and 2 Si", "F*": "F to 1 Si", "P*": "P to 1 Ni and 2 Si"}, "along_the_path": {"before": {"eV_against_the_top_on_the_structures_mesh": -0.68, "parting_F1–P2_Å": 1.63, "bonded": "P to 1 Ni and 2 Si"}, "top": {"eV_against_the_top_on_the_structures_mesh": 0.0, "parting_F1–P2_Å": 1.76, "bonded": "P to 1 Ni and 2 Si"}, "after": {"eV_against_the_top_on_the_structures_mesh": -2.0, "parting_F1–P2_Å": 3.38, "bonded": "F to 1 Si; P to 1 Ni and 2 Si"}}, "at_the_top": {"bonds_to_the_slab_Å": {"P2–Ni(s)": [2.21], "P2–Si(s)": [2.29, 2.71]}, "own_bonds_Å": {"F1–P2": 1.76}, "bader_charge_e": -0.67, "bader_charges_e": {"F1": -0.78, "P2": 0.1}, "work_function_eV": {"clean": 5.01, "with_it": 5.16}, "d_band_centre_of_the_bonded_atoms_when_clean_eV": -1.77, "largest_move_of_a_slab_atom_Å": 0.19, "wavenumbers_cm-1": "115i 140 147 237 306 428", "structure_Å": "F1 0.00 0.00 1.91; P2 -0.11 -1.68 1.41; Si(s) 0.15 -4.03 0.07; Si(s) -1.87 -1.27 0.01; Ni(s) 1.56 -2.14 0.03"}}, "run_times": ["a search for a fragment's poses with the learned potential PET-MAD (82 atoms): 176 s on 16 vCPUs (AMD EPYC).", "a search for a step's saddles with the learned potential PET-MAD (82 atoms): 851 s on 16 vCPUs (AMD EPYC).", "rev-vdW-DF2 search for a saddle and its ends in our DFT code, with the learned potential PET-MAD choosing the steps (82 atoms): 4,610 s on 16 vCPUs (Intel Xeon).", "rev-vdW-DF2 relaxation of a slab in our DFT code (80 atoms): 40 s on 16 vCPUs (Intel Xeon).", "rev-vdW-DF2 single point on a slab in our DFT code, with a search for lower electronic states, 3 runs (80 to 82 atoms): 25 to 557 s each on 16 vCPUs (AMD EPYC, Intel Xeon).", "r²SCAN+rVV10 single point on a slab in our DFT code, with a search for lower electronic states, 2 runs (80 to 82 atoms): 198 to 243 s each on 16 vCPUs (Intel Xeon).", "optB88-vdW single point on a slab in our DFT code, with a search for lower electronic states, 2 runs (80 to 82 atoms): 48 to 91 s each on 16 vCPUs (Intel Xeon).", "RPBE single point on a slab in our DFT code, with a search for lower electronic states, 2 runs (80 to 82 atoms): 28 to 46 s each on 16 vCPUs (AMD EPYC).", "searches for saddles and their ends with a learned potential, and not DFT (82 atoms): 19 s on one shared H100.", "rev-vdW-DF2 force constants of an adsorbate by finite differences in our DFT code (82 atoms): 609 s on 16 vCPUs (Intel Xeon)."]}